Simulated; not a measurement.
{"material": "amorphous SiO₂/largely crystalline HfO₂ with an oxide layer of 75% Gd and 25% Zr", "family": "dipole layers between amorphous silica and largely crystalline hafnia", "design": {"dopant": "Zr", "codopant": "Gd", "share": 75}, "added_cations_1e14_per_cm2": {"Gd": 5.44, "Zr": 1.81}, "method": "Learned potentials made this structure. NEP89 quenched the two films, and PET-MAD relaxed them, and then, with every mass set to 25 u, melted the middle of the stack at 5000 K, held it at 3200 K for 4.5 ps, cooled it to 1400 K in 9 ps and then to 100 K, and relaxed it. r²SCAN in VASP at 420 eV (PAW, Γ point, dipole correction) then relaxed it for up to 12 steps, towards 0.12 eV/Å. Atoms tagged 0 stayed where the potentials put them, and those tagged 2 moved as one body. A threshold shift is the vacuum step of a blank, which is the same stack with a layer of HfO₂, less this stack's. The learned potential is poor for open 4f shells, so it melted Y in place of Gd, and only the DFT relaxation tells the two apart. There Gd is trivalent, with its 4f electrons held in the core, so their levels are left out of the gap. Our DFT code has no PAW file of Eu, Gd or Yb with 4f in the core, so VASP calculated these cells. The undoped ones are our DFT code's.", "check_against_measurements": "This method missed its check: for six elements, differences between mean shifts were 0.32 V off, where 0.25 was allowed and predicting no change gives 0.44. That supports a large change's direction, and not its size. The other quantities are unchecked. Measured with Gd alone, in other stacks: about −0.35 V from a cap of unknown dose, though +0.11 V without the gate's silicon overlayer (Caraveo-Frescas et al., Applied Physics Letters, 2012). No measured shift was compared for Zr.", "limits": "There is no silicon channel, gate metal or fixed charge, and the layer was put at the interface by hand. The potentials have no explicit long-range electrostatics. PET-MAD's energies favour large dipoles more than r²SCAN's do, so it probably exaggerates differences between layers. The slab's free faces can set its gap. The melt's height is fixed by an assumed volume for each oxide, which the added thickness mostly repeats.", "note": "This is one small glass. Its step scatters from glass to glass by 0.6 to 1.2 V, depending on the layer, so only the mean of many is a prediction. A state's shares are of its weight inside VASP's PAW spheres, and another division would give other shares.", "zero_of_the_shifts": "The blank only adds HfO₂ to HfO₂, which should shift nothing, yet its vacuum step lies 0.26 ± 0.05 V from that of the stack with no layer, for an unknown cause. So the zero of these shifts is unsure by about that much, and those from the blank were mostly more negative than the measured ones. This layer's mean shift is negative from the blank and positive from the stack with no layer, so the calculation doesn't show which way it moves a threshold.", "threshold_shift_of_all_cells_V": {"mean": -0.244, "standard_error": 0.07, "cells": 128, "mean_from_the_stack_with_no_layer": 0.021}, "r2SCAN": {"vacuum_step_hafnia_less_silica_eV": -1.896, "slab_gap_eV": 3.846, "highest_filled_state_shares": {"O": 0.91, "Si": 0.01, "Hf": 0.01, "Gd": 0.08, "Zr": 0.0}, "lowest_empty_state_shares": {"O": 0.18, "Si": 0.0, "Hf": 0.81, "Gd": 0.02, "Zr": 0.0}, "threshold_shift_V": 0.119, "largest_force_left_eV_per_angstrom": 0.193, "dopants": {"Gd": {"effective_coordination_number": 5.08, "oxygen_bond_angstrom": 2.264, "share_of_its_oxygens_on_Si": 0.52, "share_of_its_oxygens_on_Hf": 0.67}, "Zr": {"effective_coordination_number": 5.69, "oxygen_bond_angstrom": 2.095, "share_of_its_oxygens_on_Si": 0.46, "share_of_its_oxygens_on_Hf": 0.62}}, "Si_O_Si_bridges": 38, "oxygens_on_one_Si": 20, "O_O_bonds": 0}, "structure_from_the_learned_potentials": {"cell_angstrom": [10.5, 10.5, 30.0], "elements": "O O Si O Si Si Si O O O O Si O O O O O O O Si O Si O Si O Si Si O O Si O Si O O O O O Si O O Si O Si Si O O Si O O O O Si Si O O O Si O Si O O O O O O O O Si O Si Si O O O O O Hf O O Hf Hf Hf O O Hf O O O O O Hf O O Hf Hf Hf Hf O O O O O Hf O Hf O O O Hf O O O O O O O Hf Hf Hf Hf Hf O Hf Hf O O O O O O Hf O O Hf O O O Hf O O Hf O O O Gd Gd O O Zr O Zr O Gd O Gd Gd O O Gd O O O O O O", "tags": "101011100100100101101010100100100100001110111010000001001110011101100010112121111111211222211212121111211221211222221111112121111111211112211111111111111111111111111", "positions_angstrom": [[3.519, 1.564, 10.287], [4.858, 1.587, 7.823], [4.798, 6.599, 9.695], [4.294, 5.002, 6.901], [2.846, 1.254, 13.856], [4.278, 0.658, 11.42], [7.632, 6.64, 14.651], [9.667, 4.363, 6.306], [8.791, 8.791, 8.449], [3.255, 0.237, 12.63], [9.619, 6.216, 7.969], [8.195, 3.984, 6.926], [1.627, 7.935, 12.214], [8.882, 0.385, 5.354], [7.023, 5.058, 6.57], [6.439, 3.519, 10.583], [2.601, 3.229, 6.09], [2.218, 1.709, 17.595], [7.291, 8.236, 14.636], [2.325, 1.642, 6.19], [5.809, 3.811, 13.368], [7.65, 1.052, 6.2], [6.496, 5.921, 15.558], [9.894, 7.629, 8.705], [4.823, 9.852, 10.68], [5.708, 5.776, 7.158], [1.197, 8.036, 6.43], [0.296, 4.57, 15.856], [0.794, 8.129, 8.027], [0.125, 5.529, 6.875], [5.712, 7.437, 10.723], [8.999, 10.402, 8.455], [2.305, 1.253, 7.794], [7.696, 5.94, 13.197], [0.942, 1.291, 5.448], [7.701, 0.554, 7.752], [5.988, 5.991, 8.746], [3.509, 1.893, 8.7], [7.276, 9.411, 11.526], [5.115, 8.604, 12.959], [0.131, 7.754, 11.771], [0.524, 9.231, 5.577], [5.784, 8.813, 11.49], [3.47, 8.246, 17.309], [4.004, 1.013, 15.063], [8.339, 3.732, 8.523], [10.411, 3.696, 17.185], [3.242, 3.494, 8.71], [4.696, 9.592, 7.266], [5.389, 7.23, 6.496], [7.774, 2.646, 6.147], [4.857, 0.524, 6.565], [4.173, 8.086, 7.174], [8.127, 5.764, 10.445], [3.883, 7.493, 8.668], [3.593, 0.827, 5.581], [7.79, 4.178, 10.066], [6.817, 10.081, 16.525], [8.697, 5.523, 11.977], [1.544, 5.079, 7.535], [6.196, 0.616, 5.667], [9.751, 9.084, 12.162], [2.85, 2.754, 13.235], [10.298, 7.503, 10.224], [0.556, 6.672, 5.809], [9.153, 0.221, 10.024], [10.045, 6.316, 12.388], [10.387, 0.167, 5.934], [2.803, 8.039, 6.313], [2.924, 4.26, 7.305], [8.723, 10.167, 11.513], [10.269, 0.291, 7.545], [5.21, 2.707, 21.024], [8.553, 0.989, 21.804], [6.11, 4.552, 22.822], [7.881, 3.229, 14.837], [1.835, 6.298, 23.799], [5.133, 6.28, 21.124], [6.188, 2.629, 16.802], [0.434, 6.626, 16.417], [1.448, 6.283, 19.797], [6.145, 2.69, 18.935], [6.841, 1.042, 14.4], [8.55, 8.198, 21.831], [9.52, 1.05, 23.577], [8.092, 8.44, 18.052], [2.799, 0.926, 20.14], [6.108, 1.052, 22.829], [8.306, 2.8, 23.923], [3.165, 8.05, 23.76], [6.998, 6.304, 22.204], [4.974, 8.199, 18.109], [4.024, 3.747, 15.844], [1.836, 9.796, 23.802], [4.064, 8.036, 21.917], [6.999, 2.801, 22.204], [2.142, 2.828, 19.431], [8.304, 6.294, 23.919], [0.616, 7.988, 20.59], [3.548, 5.428, 13.28], [7.784, 1.225, 18.285], [3.109, 7.915, 20.081], [9.522, 4.55, 23.564], [4.171, 3.227, 18.546], [7.964, 1.589, 16.083], [3.161, 1.048, 23.75], [0.084, 2.792, 22.86], [0.104, 5.035, 20.446], [6.999, 9.802, 22.207], [8.383, 4.565, 21.893], [2.685, 6.274, 21.995], [8.304, 9.796, 23.93], [0.083, 6.297, 22.863], [0.082, 9.796, 22.872], [6.108, 8.052, 22.831], [0.796, 4.545, 24.636], [4.0, 4.566, 21.927], [4.019, 1.016, 21.848], [6.372, 9.733, 18.438], [8.75, 4.729, 19.804], [4.041, 1.964, 16.92], [7.794, 2.826, 20.25], [9.521, 8.05, 23.572], [9.193, 8.151, 19.8], [3.163, 4.552, 23.748], [7.918, 6.507, 20.212], [2.461, 9.413, 17.916], [5.112, 0.794, 18.358], [2.766, 6.771, 17.701], [1.213, 4.09, 18.121], [6.005, 4.051, 15.265], [5.074, 9.792, 21.259], [0.795, 1.05, 24.646], [9.132, 1.102, 19.822], [1.812, 6.564, 15.048], [9.044, 6.744, 15.511], [0.221, 2.208, 19.817], [1.834, 2.797, 23.797], [0.794, 8.044, 24.644], [7.579, 9.784, 20.142], [1.875, 9.564, 19.904], [6.451, 4.648, 18.912], [0.153, 8.616, 16.366], [2.744, 2.858, 21.887], [4.339, 3.93, 11.767], [3.154, 7.491, 13.569], [5.44, 1.552, 12.07], [10.022, 2.167, 16.787], [7.23, 2.345, 12.843], [3.828, 8.538, 15.742], [8.611, 8.819, 16.137], [9.236, 0.111, 15.627], [0.824, 0.284, 16.472], [8.616, 1.028, 12.334], [2.299, 4.414, 14.65], [4.686, 5.885, 18.885], [2.631, 9.726, 21.936], [10.429, 6.808, 18.46], [5.55, 9.814, 14.713], [3.933, 5.547, 10.477], [1.487, 0.884, 14.585], [8.685, 3.869, 11.694], [9.07, 4.255, 17.903], [3.014, 4.807, 20.027], [10.33, 10.004, 19.317]]}, "structure_after_r2SCAN": {"cell_angstrom": [10.5, 10.5, 30.0], "elements": "O O Si O Si Si Si O O O O Si O O O O O O O Si O Si O Si O Si Si O O Si O Si O O O O O Si O O Si O Si Si O O Si O O O O Si Si O O O Si O Si O O O O O O O O Si O Si Si O O O O O Hf O O Hf Hf Hf O O Hf O O O O O Hf O O Hf Hf Hf Hf O O O O O Hf O Hf O O O Hf O O O O O O O Hf Hf Hf Hf Hf O Hf Hf O O O O O O Hf O O Hf O O O Hf O O Hf O O O Gd Gd O O Zr O Zr O Gd O Gd Gd O O Gd O O O O O O", "tags": "101011100100100101101010100100100100001110111010000001001110011101100010112121111111211222211212121111211221211222221111112121111111211112211111111111111111111111111", "positions_angstrom": [[3.528, 1.579, 10.289], [4.858, 1.587, 7.823], [4.788, 6.599, 9.682], [4.294, 5.002, 6.901], [2.794, 1.343, 13.793], [4.312, 0.662, 11.396], [7.615, 6.858, 14.547], [9.667, 4.363, 6.306], [8.791, 8.791, 8.449], [3.309, 0.275, 12.645], [9.619, 6.216, 7.969], [8.195, 3.984, 6.926], [1.642, 8.021, 12.155], [8.882, 0.385, 5.354], [7.023, 5.058, 6.57], [6.5, 3.508, 10.597], [2.601, 3.229, 6.09], [2.263, 2.035, 17.467], [7.282, 8.455, 14.505], [2.325, 1.642, 6.19], [5.789, 3.915, 13.246], [7.65, 1.052, 6.2], [6.465, 6.137, 15.438], [9.894, 7.629, 8.705], [4.84, 9.871, 10.613], [5.708, 5.776, 7.158], [1.197, 8.036, 6.43], [0.18, 4.814, 15.694], [0.794, 8.129, 8.027], [0.125, 5.529, 6.875], [5.691, 7.42, 10.728], [8.999, 10.402, 8.455], [2.305, 1.253, 7.794], [7.679, 6.111, 13.108], [0.942, 1.291, 5.448], [7.701, 0.554, 7.752], [5.988, 5.991, 8.746], [3.509, 1.893, 8.7], [7.307, 9.394, 11.408], [5.148, 8.686, 12.894], [0.137, 7.814, 11.763], [0.524, 9.231, 5.577], [5.807, 8.831, 11.423], [3.486, 8.543, 17.243], [3.924, 1.218, 15.034], [8.339, 3.732, 8.523], [10.402, 3.948, 17.045], [3.242, 3.494, 8.71], [4.696, 9.592, 7.266], [5.389, 7.23, 6.496], [7.774, 2.646, 6.147], [4.857, 0.524, 6.565], [4.173, 8.086, 7.174], [8.127, 5.816, 10.403], [3.883, 7.493, 8.668], [3.593, 0.827, 5.581], [7.814, 4.223, 10.044], [6.809, 10.32, 16.4], [8.708, 5.615, 11.941], [1.544, 5.079, 7.535], [6.196, 0.616, 5.667], [9.746, 9.127, 12.171], [2.777, 2.826, 13.147], [10.291, 7.532, 10.226], [0.556, 6.672, 5.809], [9.194, 0.241, 10.014], [10.069, 6.368, 12.376], [10.387, 0.167, 5.934], [2.803, 8.039, 6.313], [2.924, 4.26, 7.305], [8.723, 10.195, 11.488], [10.269, 0.291, 7.545], [5.276, 3.061, 20.895], [8.637, 1.324, 21.655], [6.183, 4.9, 22.659], [7.916, 3.471, 14.724], [1.908, 6.646, 23.636], [5.195, 6.623, 20.98], [6.228, 2.911, 16.695], [0.398, 6.838, 16.319], [1.515, 6.632, 19.672], [6.208, 3.012, 18.805], [6.812, 1.329, 14.367], [8.626, 8.539, 21.683], [9.593, 1.397, 23.414], [8.132, 8.753, 17.939], [2.841, 1.282, 20.009], [6.181, 1.399, 22.666], [8.379, 3.147, 23.761], [3.237, 8.398, 23.598], [7.071, 6.652, 22.041], [5.001, 8.522, 18.018], [4.072, 3.956, 15.718], [1.908, 10.143, 23.64], [4.139, 8.384, 21.77], [7.071, 3.148, 22.042], [2.177, 3.174, 19.257], [8.377, 6.641, 23.756], [0.67, 8.322, 20.438], [3.494, 5.512, 13.194], [7.806, 1.494, 18.16], [3.157, 8.293, 19.977], [9.595, 4.898, 23.401], [4.232, 3.537, 18.424], [7.977, 1.847, 15.981], [3.233, 1.395, 23.587], [0.156, 3.139, 22.698], [0.208, 5.319, 20.3], [7.071, 10.149, 22.044], [8.448, 4.904, 21.74], [2.758, 6.616, 21.845], [8.376, 10.143, 23.767], [0.155, 6.645, 22.7], [0.155, 10.143, 22.709], [6.18, 8.399, 22.668], [0.868, 4.892, 24.474], [4.064, 4.905, 21.78], [4.082, 1.367, 21.694], [6.426, 10.046, 18.317], [8.842, 5.064, 19.675], [4.099, 2.224, 16.836], [7.868, 3.141, 20.112], [9.593, 8.398, 23.41], [9.251, 8.479, 19.653], [3.235, 4.899, 23.586], [7.984, 6.834, 20.089], [2.48, 9.727, 17.824], [5.173, 1.096, 18.267], [2.765, 7.091, 17.674], [1.244, 4.392, 17.91], [6.034, 4.256, 15.115], [5.138, 10.14, 21.127], [0.868, 1.398, 24.483], [9.175, 1.431, 19.672], [1.856, 6.72, 15.057], [9.022, 6.971, 15.406], [0.277, 2.508, 19.643], [1.907, 3.144, 23.634], [0.867, 8.392, 24.481], [7.641, 10.115, 20.015], [1.924, 9.918, 19.801], [6.541, 4.946, 18.79], [0.135, 8.815, 16.247], [2.82, 3.204, 21.757], [4.246, 3.926, 11.693], [3.182, 7.609, 13.525], [5.48, 1.531, 12.053], [10.035, 2.408, 16.691], [7.25, 2.496, 12.72], [3.842, 8.772, 15.672], [8.601, 9.067, 15.992], [9.23, 0.361, 15.53], [0.826, 0.499, 16.429], [8.548, 1.049, 12.312], [2.244, 4.53, 14.594], [4.753, 6.165, 18.73], [2.706, 10.084, 21.798], [10.419, 7.072, 18.37], [5.518, 10.075, 14.55], [3.877, 5.565, 10.421], [1.419, 0.96, 14.467], [8.722, 3.954, 11.676], [9.082, 4.493, 17.803], [3.051, 5.138, 19.889], [10.374, 10.326, 19.183]]}, "run_times": ["melt and quench of 2 cells with the learned potential PET-MAD, 64 runs (165 atoms): 2,067 to 12,737 s each on 4 vCPUs (AMD EPYC, Intel Xeon).", "r²SCAN relaxation in VASP, 128 runs (165 atoms): 1,001 to 4,158 s each on 16 vCPUs (AMD EPYC, Intel Xeon).", "HSE06 single point in VASP, 4 runs (165 atoms): 1,374 to 1,859 s each on 16 vCPUs (AMD EPYC, Intel Xeon)."]}